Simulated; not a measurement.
{"formula": "CsAsF6", "space_group": "R-3", "property": "Seebeck coefficient against doping and temperature", "of": {"carriers": "holes"}, "method": {"name": "Boltzmann equation at a constant relaxation time, on r²SCAN's bands with spin–orbit coupling", "program": "The DFT code and BoltzTraP2 26.3.1", "known_error": "In our only tests with gaps over 1 eV in r²SCAN, on three oxides and TiCoSb, whose gaps reach 2.2 eV, it fell short of all 14 measured coefficients, typically by a third."}, "notes": ["BoltzTraP2 interpolated the bands from 78 k-points that symmetry leaves distinct, and misses further points near the edges by about 1 meV.", "Each mass is that of one parabolic band with as many holes and the same conductivity or Seebeck coefficient.", "The values without an axis are for grains of all orientations side by side.", "While one sign of carrier conducts, the coefficient depends on how the relaxation time changes with energy, and not on its length. The second set of values has scattering in proportion to the density of states, which in doped crystals missed measurements by more, nearly always falling short, and sometimes had the wrong sign.", "Doping only moves the Fermi level in the static crystal's bands, which is crude at 10²¹ per cm³. Phonon drag and polarons are left out, and whether the crystal can be so doped or so heated isn't calculated.", "The remaining notes are on the crystal's structure and ground state.", "The gap of a halide in r²SCAN is typically 25 to 35% too narrow, by our tests."], "caution": "Some of these results are doubtful; see the notes after them.", "values": {"net_doping_per_cm3": [1e+18, 1e+19, 1e+20, 1e+21], "seebeck_coefficient_microvolt_per_K": {"300 K": [892, 694, 495, 297], "600 K": [938, 739, 541, 342], "900 K": [943, 745, 547, 347]}, "seebeck_coefficient_with_scattering_by_density_of_states_microvolt_per_K": {"300 K": [906, 707, 509, 312], "600 K": [972, 774, 576, 377], "900 K": [978, 780, 582, 383]}, "seebeck_coefficient_by_axis_microvolt_per_K": {"a": {"300 K": [880, 682, 483, 284], "600 K": [927, 729, 531, 332], "900 K": [936, 738, 540, 340]}, "c": {"300 K": [939, 740, 542, 344], "600 K": [964, 766, 567, 368], "900 K": [959, 761, 563, 363]}}, "conductivity_over_relaxation_time_1e18_per_ohm_m_s": {"300 K": [0.00048, 0.0048, 0.048, 0.47], "600 K": [0.00034, 0.0034, 0.034, 0.33], "900 K": [0.00027, 0.0027, 0.027, 0.27]}, "conductivity_over_relaxation_time_by_axis_1e18_per_ohm_m_s": {"a": {"300 K": [0.00058, 0.0058, 0.058, 0.55], "600 K": [0.00037, 0.0037, 0.037, 0.36], "900 K": [0.00028, 0.0028, 0.028, 0.28]}, "c": {"300 K": [0.0003, 0.003, 0.03, 0.29], "600 K": [0.00028, 0.0028, 0.028, 0.28], "900 K": [0.00025, 0.0025, 0.025, 0.25]}}, "fermi_level_below_the_valence_band_top_eV": {"300 K": [-0.23, -0.17, -0.11, -0.05], "600 K": [-0.49, -0.38, -0.26, -0.14], "900 K": [-0.77, -0.59, -0.41, -0.23]}, "conductivity_mass_in_electron_masses": {"300 K": [58, 58, 58, 60], "600 K": [83, 83, 84, 85], "900 K": [100, 100, 100, 110]}, "seebeck_mass_in_electron_masses": {"300 K": [22, 22, 22, 21], "600 K": [16, 16, 16, 15], "900 K": [11, 11, 11, 11]}, "highest_power_factor_over_relaxation_time_1e10_W_per_m_K2_s": {"300 K": 4.1, "600 K": 3.9, "900 K": 3.2}, "doping_at_that_power_factor_per_cm3": {"300 K": 1e+21, "600 K": 1e+21, "900 K": 1e+21}, "seebeck_coefficient_at_that_power_factor_microvolt_per_K": {"300 K": 297, "600 K": 342, "900 K": 347}, "gap_of_these_bands_eV": 6.78}, "structure": {"cell": {"a": 7.707, "c": 7.913}, "sites": [["Cs", "3a", 0, 0, 0], ["As", "3b", 0, 0, 0.5], ["F", "18f", 0.0512, 0.204, 0.6279]], "relaxed_in": "r²SCAN", "starting_structure": "a calculated one from the Materials Project"}, "ground_state": {"method": "r²SCAN", "program": "dft", "energy_above_hull_meV_per_atom": 0, "magnetic_order": "none"}, "notes_on_the_results": {"notes": ["The holes are so heavy that they may hop rather than move in bands, which the calculation assumes.", "The bands have a gap of 6.78 eV, against a gap of 6.78 eV without spin–orbit coupling.", "Within 0.3 eV of their top, the valence bands have maxima at the zone-boundary point k = (0.5, 0, 0.5) (one valley), at a point near k = (0, 0, 0.75) (2 valleys, 0.04 eV lower) and at a point near k = (0.01, 0, 0.85) (2 valleys, 0.08 eV lower). Here k is in the reciprocal axes of the conventional cell. Valleys with a barrier of under 15 meV between them count as one.", "The highest power factor is sought among the dopings of 10¹⁷ to 10²¹ per cm³ that give the coefficient the carriers' own sign, and leave the Fermi level within 0.5 eV of the gap. At 300, 600 and 900 K it is still rising at one of those limits."]}, "run_times": {"this_property": ["r²SCAN+SOC single point with band energies, 2 runs (8 atoms, 81 k-points): 11 s (bands at 64 k-points) and 12 s (bands at 50 k-points) on 16 vCPUs (Intel Xeon).", "BoltzTraP2, band interpolation and Boltzmann transport (8 atoms, 10 bands, 78 irreducible k-points): 7 s on 4 vCPUs (AMD EPYC).", "BoltzTraP2, band interpolation and search for valleys (8 atoms, 10 bands, 78 irreducible k-points): 2 s on 4 vCPUs (AMD EPYC).", "Together these used 6.7 vCPU-minutes."]}}